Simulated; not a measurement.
{"formula": "SrRuGa4", "space_group": "Pmma", "property": "plasma frequency and Fermi velocity", "method": {"name": "r²SCAN", "program": "The DFT code and BoltzTraP2 26.3.1", "known_error": "In our tests on 28 metals, its plasma frequencies missed the measured ones by 13% in the median and were mostly too high, most of all in the magnets Fe and FeSn, at 1.7 and 2.6 times the measured."}, "notes": ["BoltzTraP2 interpolated the bands from 1020 irreducible k-points. The sums over the Fermi surface are at 300 K, without spin–orbit coupling. The plasma frequency is Drude's, unscreened. All electrons are taken to have one mean free path λ, which isn't calculated. Correlations that make electrons heavier are left out."], "structure": {"cell": {"a": 7.756, "b": 4.142, "c": 7.337}, "sites": [["Sr", "2e", 0.25, 0, 0.3783], ["Ru", "2e", 0.25, 0, 0.8142], ["Ga", "2a", 0, 0, 0], ["Ga", "2f", 0.25, 0.5, 0.0485], ["Ga", "4j", 0.0729, 0.5, 0.7056]], "relaxed_in": "r²SCAN", "starting_structure": "a calculated one from the Alexandria database"}, "values": {"plasma_frequency_eV": 3.87, "rms_fermi_velocity_1e5_m_per_s": 4.94, "resistivity_times_mean_free_path_1e-16_ohm_m2": 17.7, "lowest_plasma_frequency_eV": 2.4, "highest_plasma_frequency_eV": 5.16, "resistivity_times_mean_free_path_along_best_axis_1e-16_ohm_m2": 10.6, "resistivity_times_mean_free_path_along_worst_axis_1e-16_ohm_m2": 42.5}, "ground_state": {"method": "r²SCAN", "program": "dft", "energy_above_hull_meV_per_atom": 99, "magnetic_order": "none"}, "notes_on_the_results": {"notes": ["The plasma frequency is 5.16 eV along b, 3.55 along a and 2.40 along c, with a root mean square of 3.87. On their own k-mesh, these sums have 0.46 states per eV and atom at the Fermi level.", "The resistivity times λ is 10.6 × 10⁻¹⁶ Ω m² along b, 19.6 along a and 42.5 along c, with a harmonic mean of 17.7."]}, "run_times": {"this_property": ["r²SCAN single point with band energies, 7 runs (12 atoms, 192 k-points): from 12 s (bands at 69 k-points) to 36 s (bands at 1,020 k-points) on 16 vCPUs, summing to 2.2 min.", "BoltzTraP2, band interpolation and Boltzmann transport, 4 runs (12 atoms): from 5 s (7 bands, 385 irreducible k-points) to 8 s (7 bands, 1,020 irreducible k-points) on 4 vCPUs, summing to 26 s.", "Together these used 38 vCPU-minutes."]}}